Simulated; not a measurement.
{"title": "A matched pair for the selective deposition of Mo: Mo(CO)₆, with BuPO₃H₂ as the inhibitor, on TiN(100) and on Al₂O₃", "precursor": "Mo(CO)₆ [hexacarbonylmolybdenum]", "inhibitor": "BuPO₃H₂ [butylphosphonic acid]", "co-reactant": "H₂ [hydrogen]", "series": ["Selective deposition: each precursor, after BuPO₃H₂ [butylphosphonic acid], on two surfaces. The first is bare TiN(100), and the second is amorphous Al₂O₃ with 7.2 OH per nm²", "Selective deposition: Mo(CO)₆ [hexacarbonylmolybdenum], after each inhibitor, on two surfaces. The first is bare TiN(100), and the second is amorphous Al₂O₃ with 7.2 OH per nm²"], "method": "Plane-wave PAW DFT, on periodic slabs. Learned potentials quenched any glass and proposed the poses and paths, and r²SCAN+rVV10 refined the lowest, so it gives the structures, bond lengths and charges. The other functionals' energies are single points on those structures, with hybrids only where the slab has a gap. A lower pose or path may exist, and only a few sorts of first reaction were searched. On a layer those were up to three sorts at what is left of the surface, and one attack on the inhibitor.", "known_errors": "Such calculations failed our test of whether they predict a measured selectivity. A kinetic rule, which we fixed beforehand, turned their energies into a call of growth on one surface, on the other, or with no selectivity. It was right for 22 of 50 published cases (44%), where always saying “no selectivity” is right for 25. Of the 25 selective cases it got 6 and had 3 backwards, and it called 9 of the other 25 selective. Where all the functionals agreed it was right for 19 of 38. On 24 further cases it got 11, as does that same guess. This tests the slabs, the energies and that rule together, and says nothing of any one energy's accuracy. The simpler comparisons of rates that are given here weren't tested themselves, and neither they nor the methods' agreement should be read as a forecast of whether or where a film grows. Each surface is one small, ideal patch, which is taken to stay as it is. A rate is that of the most reactive site that was found, however scarce, so a face with few such sites can seem as reactive as one with many. Steps, grain boundaries, dirt, later reactions, the precursor's decomposition in the gas and the growth of nuclei are left out, so a ratio of first steps' rates isn't a film's selectivity. This method's transition states missed our check against measurements: r²SCAN+rVV10 put 18 of 19, mostly of small molecules on silicon and metals, lower against the gas than experiments do, and was off by 0.38 eV on average (76% of their mean size, or 3.7 decades in a rate at 250 °C), and rev-vdW-DF2 by 0.30 eV (59%). A second check judged r²SCAN+rVV10's mean errors by pass marks that we fixed beforehand. Its measurements are mostly of small molecules, and its desorptions mostly of weakly bound ones, near 200 K. The 55 free-energy barriers to desorption from metals were 22% off, mostly too high, which passes, but is no better than guessing one value for all (rev-vdW-DF2 was 30% off, mostly too low, and misses). Without Au and Ag r²SCAN+rVV10's error is 32%, which would miss. The 31 on bare oxides and graphite were 18% off, which passes (rev-vdW-DF2 was 29% off, and misses). The 20 prefactors of desorption were 1.5 decades off, mostly too high, which only just passes, but is no better than guessing one value for all. The 16 free-energy barriers to a first reaction on metals were 26% off, mostly too low, which misses (rev-vdW-DF2 was 26% off, mostly too low, and misses). The 14 free-energy barriers to a layer's decomposition on metals were 51% off, mostly too high, which misses, and is no better than guessing one value for all (rev-vdW-DF2 was 50% off, and misses). The worst was four times too high, in a perfect layer that left its fragments no free site, and 3 more layers gave no value. The 10 chances that a precursor reacts at a collision were 4.2 decades off, too high in 8, which misses, and is no better than guessing one value for all (rev-vdW-DF2 was 4.0 decades off, too high in 8, and misses). About half of those references are our estimates from the dose that saturates a face, whereas the calculation is for its best site. The 12 chances that H₂ or CH₄ reacts at a collision with a metal were 1.6 decades off, too high in 12, which passes (rev-vdW-DF2 was 1.0 decades off, too high in 10, and passes). The 43 full layers' densities were 27% off, which misses. On metals the outcome was right for 42 of 43 molecules that react on heating, and 18 of 27 that leave whole, which misses. Another 5 of its slowest cases hadn't ended. No rate was checked for a precursor of Mo, Ru or Hf, on a native oxide, or for any precursor on a layer. The Al₂O₃ slab isn't in its lowest form. The values here count from the slab as it was prepared, unless they say otherwise.", "definitions": "Energies are electronic ones, in eV, with no zero-point term. A binding energy, a top and a reaction energy count from the surface and the molecule apart, and are negative where they lie lower. A reaction's top is its highest saddle, or what stands in for one, and its products may lie higher still. Its barrier is that top above the whole molecule's bound state, as it's given. No barrier was searched between that state and the gas or a path's start, so the desorption barrier is taken as the binding's size. A reaction's values are those of the site where its path was followed, and its product may lie lower at another. A table of the fastest reaction's rates takes each method's own fastest at each temperature. But on a layer each reaction's way in from the gas was followed too, and gives the top where it's the harder step. A layer's loss counts from the intact layer, with any co-reactant apart. It's that of one of the better-held molecules, so a weaker one may go sooner, and the last ones later. A method that has no value for it is given r²SCAN+rVV10's in the fates. Those and the uptakes are a freshly dosed layer's, before any co-reactant. A star marks what is bound to the surface, and ·H a molecule or ligand that has taken up a hydrogen.", "rates": {"about": "Rates are by transition-state theory, from each named method's energies on r²SCAN+rVV10's structures, with a value for each temperature. The spread is the range of the methods' logarithms. rev-vdW-DF2 and optB88-vdW are close kin, so their agreement shows little. Gases are ideal, with their translation, rigid rotation, symmetry number and spin. Calculated vibrations are r²SCAN+rVV10's harmonic ones, of the whole molecule and of the surface's light atoms that it engages. A small imaginary one counts as real, and any under 50 cm⁻¹ is raised to that. Estimated vibrations come from a rule of ours, which turns a gas's rigid motions into soft vibrations and is fitted to calculated ones, so their prefactors are only typical ones. On 919 calculated states, most of them outside that fit, it misses the free energy's thermal part by 12% on average (about 13-fold in a rate at 280 °C), and by far more with bulky ligands, so it's shifted to match a like calculated state where there is one. For a bulky precursor that is bonded or reacting on an insulator's layer, that shift instead comes from fits of ours to how tightly its structure is held, made on about 4,000 calculated states. With each face left out in turn, they miss those states' thermal part by 5% on average (about threefold in a rate at 250 °C). They're less sure in the most crowded states, and at a top that is no saddle. On a conductor's layer the same fits are used, and are less sure, since they were made on insulators. They're corrected there by half of their mean miss on the clean face, for that precursor or else for others. Every site is taken to cover 0.2 nm², to match the calculated one, to ignore its neighbours and to trap each molecule that strikes it while it's empty. Desorption follows from that by detailed balance. “At once” marks a constant over kT/h, about 10¹³ s⁻¹, where this theory fails and no spread is given. A reaction's rate is how fast an unreacted site is converted for good, if that were its only reaction. A product can fall back until its by-product leaves, or until a further step uses it up, which is assumed to take a second. Only the time that a site spends unreacted is counted, so a rate can exceed that step's. A reaction with no barrier, whose product lies below the bound molecule, is taken straight from the gas, with no wait as that molecule, so its rate is an upper limit. A layer's group that leaves as a molecule counts as lost only once it's in the gas. An H atom that splits off an arriving molecule on a metal is assumed not to return. The rate includes the wait for a molecule, so it can't exceed the collisions, and methods that all reach that limit may still differ on the barrier. Tunnelling, other conformers and a weakly bound molecule's free gliding are left out, so the spread isn't the whole error. These are single steps on an ideal face, and not rates of growth.", "celsius": [150, 250, 350], "pressures_Pa": {"precursor": 10, "inhibitor": 100, "co-reactant": 100}}, "surfaces": {"TiN(100)": {"is": "bare TiN(100)", "work_function_eV": {"r²SCAN+rVV10": 2.79}}, "Al₂O₃": {"is": "amorphous Al₂O₃ with 7.2 OH per nm²", "note": "This is one patch of 1.1 nm² of one glass, whose sites differ from each other and from other patches'.", "slab's_band_edges_from_the_vacuum_eV": {"r²SCAN+rVV10": {"highest_filled": -6.72, "lowest_empty": -2.14}, "HSE06-D3(BJ)": {"highest_filled": -7.6, "lowest_empty": -1.92}}}}, "precursor_on_the_clean_surfaces": {"TiN(100)": {"cell": "1.16 nm², 104 atoms before the gas, 3×3 k-points and 540 eV", "whole_molecule": {"held_by": "2 bonds between its C and the face's Ti and 4 bonds between its O and the face's Ti", "shortest_distances_Å": {"its C to the face's Ti": 2.12, "its O to the face's Ti": 2.11}, "its_most_stretched_bond": "Mo–C, by 9%", "bader_charge_of_the_bound_molecule_e": -1.31, "binding_energy_eV": {"r²SCAN+rVV10": -1.66, "rev-vdW-DF2": -1.1, "optB88-vdW": -1.33, "spread": "0.56 eV (34%)"}, "vibrations": "calculated", "desorption": {"log10_prefactor_per_second_at_250_C": 19.5, "log10_rate_constant_per_second": {"r²SCAN+rVV10": [0.3, 4.0, 6.5], "rev-vdW-DF2": [7.0, 9.4, 11.0], "optB88-vdW": [4.2, 7.2, 9.1], "spread": [6.7, 5.4, 4.5]}}}, "fastest_reaction_by_r²SCAN+rVV10_at_250_C": {"equation": "Mo(CO)₆ → Mo(CO)₅* + CO* (one of its paths)", "doubts": ["Some of these results are doubtful; see the notes after them."], "sort": "scission of its Mo–CO bond", "lengths_at_its_top_Å": {"Mo–C, parting": 2.5}, "bader_charge_of_the_gas's_atoms_at_its_end_e": -1.59, "reaction_energy_eV": {"r²SCAN+rVV10": -2.49, "rev-vdW-DF2": -1.81, "optB88-vdW": -2.11, "spread": "0.68 eV (27%)"}, "vibrations": "calculated", "log10_prefactor_per_second_at_250_C": 13.7, "notes_on_the_results": {"doubts": ["Its saddle is DFT's version of a proposed path's top, and wasn't joined to the reactants and the product, so a higher one may lie on the way.", "Its reaction energy is that of a lower form of the product, to which no way was calculated."]}}, "other_reactions": [{"equation": "Mo(CO)₆ → MoC₆O₆*, with new covalent bonds", "no_result": "DFT followed it, but its top, its product or its rate was unsound, so its values are left out. As calculated it wasn't clearly faster than those that are given, though it might be."}, {"equation": "Mo(CO)₆ → Mo(CO)₅* + CO* (one of its paths)", "doubts": ["Some of these results are doubtful; see the notes after them."], "r²SCAN+rVV10": {"reaction_energy_eV": -2.49}, "notes_on_the_results": {"doubts": ["Its saddle is very loose, or another motion's.", "Its reaction energy is that of a lower form of the product, to which no way was calculated."]}}]}, "Al₂O₃": "It isn't given here."}, "inhibitor_on_the_clean_surfaces": {"TiN(100)": {"cell": "1.16 nm², 104 atoms before the gas, 3×3 k-points and 540 eV", "whole_molecule": {"held_by": "1 bond between its P and the face's N and 3 bonds between its O and the face's Ti", "shortest_distances_Å": {"its P to the face's N": 1.66, "its O to the face's Ti": 2.11}, "its_most_stretched_bond": "P–O, by 15%", "bader_charge_of_the_bound_molecule_e": -0.02, "binding_energy_eV": {"r²SCAN+rVV10": -1.8, "rev-vdW-DF2": -1.46, "optB88-vdW": -1.58, "spread": "0.34 eV (19%)"}, "vibrations": "calculated", "desorption": {"log10_prefactor_per_second_at_250_C": 20.9, "log10_rate_constant_per_second": {"r²SCAN+rVV10": [0.8, 4.7, 7.3], "rev-vdW-DF2": [4.8, 7.9, 10.0], "optB88-vdW": [3.4, 6.7, 9.0], "spread": [4.0, 3.2, 2.7]}}}, "fastest_reaction_by_r²SCAN+rVV10_at_250_C": {"equation": "BuPO₃H₂ → O₂P(OH)Bu* + H*, by O–H scission, with the H going to the face's N", "doubts": ["Some of these results are doubtful; see the notes after them."], "sort": "scission of its O–H bond at the face's N", "bader_charge_of_the_gas's_atoms_at_its_end_e": -0.43, "reaction_energy_eV": {"r²SCAN+rVV10": -2.67, "rev-vdW-DF2": -2.26, "optB88-vdW": -2.5, "spread": "0.41 eV (15%)"}, "vibrations": "calculated", "notes_on_the_results": {"doubts": ["No barrier was found on the path to its product, so its rate is an upper limit."]}}, "notes_on_the_results": {"doubts": ["The bound molecule's P has become five-fold, by a covalent bond to the face's N. The binding includes that addition, and no barrier to it was searched for."]}}, "Al₂O₃": {"cell": "1.11 nm², 111 atoms before the gas, 1×1 k-points and 540 eV", "whole_molecule": {"held_by": "1 bond between its O and the face's Al, 2 hydrogen bonds between its H and the face's O and 1 hydrogen bond between its O and the face's H", "shortest_distances_Å": {"its O to the face's Al": 1.85, "its H to the face's O": 1.35, "its O to the face's H": 1.85}, "its_most_stretched_bond": "O–H, by 15%", "bader_charge_of_the_bound_molecule_e": -0.11, "binding_energy_eV": {"r²SCAN+rVV10": -2.61, "rev-vdW-DF2": -2.4, "optB88-vdW": -2.61, "HSE06-D3(BJ)": -2.58, "ωB97M-V": -2.54, "spread": "0.21 eV (8%)"}, "vibrations": "calculated", "desorption": {"log10_prefactor_per_second_at_250_C": 22.2, "log10_rate_constant_per_second": {"r²SCAN+rVV10": [-8.7, -2.8, 1.2], "rev-vdW-DF2": [-6.1, -0.7, 3.0], "optB88-vdW": [-8.7, -2.8, 1.2], "HSE06-D3(BJ)": [-8.4, -2.5, 1.4], "ωB97M-V": [-7.9, -2.1, 1.8], "spread": [2.6, 2.1, 1.8]}}}, "fastest_reaction_by_r²SCAN+rVV10_at_250_C": {"equation": "OH* + BuPO₃H₂ → O₂P(OH)Bu* + H₂O (one of its paths)", "doubts": ["Some of these results are doubtful; see the notes after them."], "sort": "condensation of its O–H with the face's O–H group", "lengths_at_its_top_Å": {"O–H, parting": 1.71, "H–O, forming": 1.0, "Al–O, forming": 2.42}, "reaction_energy_with_the_by_product_in_the_gas_eV": {"r²SCAN+rVV10": -1.39, "rev-vdW-DF2": -1.21, "optB88-vdW": -1.38, "HSE06-D3(BJ)": -1.47, "ωB97M-V": -1.46, "spread": "0.26 eV (19%)"}, "the_same_with_the_product_settled_to_a_lower_form_which_the_rates_do_not_use_eV": {"r²SCAN+rVV10": -1.75, "rev-vdW-DF2": -1.56, "optB88-vdW": -1.75, "HSE06-D3(BJ)": -1.79, "ωB97M-V": -1.86, "spread": "0.30 eV (17%)"}, "desorption_barrier_of_the_by_product_eV": {"r²SCAN+rVV10": 1.06, "rev-vdW-DF2": 0.96, "optB88-vdW": 1.01, "HSE06-D3(BJ)": 0.94, "ωB97M-V": 1.0, "spread": "0.12 eV (11%)"}, "vibrations": "calculated", "log10_prefactor_per_second_at_250_C": 13.7, "notes_on_the_results": {"doubts": ["On its path the molecule comes near its periodic image, so the values include that contact."]}}, "other_reactions": [{"equation": "BuPO₃H₂ → O₂P(OH)Bu* + H*, by O–H scission", "doubts": ["Some of these results are doubtful; see the notes after them."], "notes_on_the_results": {"doubts": ["At 250 °C its product mostly falls back.", "Its reaction energy is that of a lower form of the product, to which no way was calculated."]}}, {"equation": "OH* + BuPO₃H₂ → O₂P(OH)Bu* + H₂O (one of its paths)", "doubts": ["Some of these results are doubtful; see the notes after them."], "r²SCAN+rVV10": {"reaction_energy_with_the_by_product_in_the_gas_eV": -0.49, "the_same_with_the_product_settled_to_a_lower_form_which_the_rates_do_not_use_eV": -1.19}, "notes_on_the_results": {"doubts": ["No barrier was found.", "Its rate has the by-product leave before the product takes its settled form, which has more bonds to the face. If the two go together, the reaction may last more readily than its rate says, by up to 6.3 decades in r²SCAN+rVV10 at 250 °C."]}}]}}, "inhibitor_layers": {"TiN(100)": {"form": "a layer of PC₄H₁₀O₃ from BuPO₃H₂, held by O–Ti bonds (BuPO₃H₂ → PC₄H₁₀O₃* + ½ H₂)", "doubts": ["Some of these results are doubtful; see the notes after them."], "molecules_in_the_cell": 10, "molecules_per_nm2": 5.6, "height_Å": 8.7, "bonds_to_the_face": {"O–Ti": {"for_each_molecule": 2.0, "mean_Å": 2.04}}, "share_of_the_face_hidden_from_above": 1.0, "widest_opening_from_above_Å": 0.0, "widest_opening_with_one_missing_Å": 1.9, "energy_of_adding_the_first_eV": {"r²SCAN+rVV10": -3.25, "rev-vdW-DF2": -2.82, "optB88-vdW": -3.09, "spread": "0.43 eV (13%)"}, "loss_by_heat": {"equation": "2 PC₄H₁₀O₃* → PC₄H₁₀O₂* + PC₄H₉O₃* + HO*", "doubts": ["An acid's layer on a metal may also decompose by C–H scission, which wasn't searched, and so may go far sooner than this.", "Some of these results are doubtful; see the notes after them."], "reaction_energy_eV": {"r²SCAN+rVV10": 2.65, "rev-vdW-DF2": 2.56, "optB88-vdW": 2.51, "spread": "0.14 eV (5%)"}, "vibrations": "calculated and estimated", "log10_rate_of_crossing_its_top_per_molecule_per_second": {"r²SCAN+rVV10": [-19.0, -12.8, -8.6], "rev-vdW-DF2": [-17.8, -11.9, -7.8], "optB88-vdW": [-17.7, -11.7, -7.7], "spread": [1.3, 1.1, 0.9]}, "notes_on_the_results": {"doubts": ["By r²SCAN+rVV10 at 250 °C its product mostly falls back, so its rate of crossing is an upper limit on its decomposing by this path.", "In 2 PC₄H₁₀O₃* → PC₄H₁₀O₂* + PC₄H₉O₃* + HO* nothing was followed to the gas. Its products lie where the path ended, which may be far above their lowest places. So the molecule may decompose nearly as fast as it crosses that top."]}}, "loss_by_H₂": {"equation": "C₄H₁₀O₃P* + H₂ → BuPO₃H₂ + H*", "doubts": ["Some of these results are doubtful; see the notes after them."], "note": "In r²SCAN+rVV10 its top is crossed far faster than this, and the rate is set by the escape of what leaves.", "reaction_energy_with_the_by_product_adsorbed_eV": {"r²SCAN+rVV10": 2.33, "rev-vdW-DF2": 2.24, "optB88-vdW": 2.33, "spread": "0.09 eV (4%)"}, "reaction_energy_with_the_by_product_in_the_gas_eV": {"r²SCAN+rVV10": 4.03, "rev-vdW-DF2": 3.61, "optB88-vdW": 4.04, "spread": "0.43 eV (11%)"}, "vibrations": "calculated", "log10_rate_per_molecule_per_second": {"r²SCAN+rVV10": [-35.7, -26.5, -20.2], "rev-vdW-DF2": [-30.7, -22.6, -18.0], "optB88-vdW": [-35.8, -26.5, -20.2], "spread": [5.1, 3.9, 2.2]}, "notes_on_the_results": {"doubts": ["A stretch of its way has no located saddle, and a higher one may lie there.", "This is of H₂'s binding. No bound state of the whole molecule was found."]}}, "notes_on_the_results": {"doubts": ["The program warned of the cell with 6 molecules (density in vacuum).", "The program warned of the cell with 7 molecules (density in vacuum).", "The program warned of the cell with 8 molecules (density in vacuum).", "The program warned of the cell with 9 molecules (density in vacuum).", "The program warned of the cell with 10 molecules (density in vacuum).", "The program warned of the cell with 11 molecules (density in vacuum).", "The program warned of the layer with a hole (density in vacuum)."]}}}, "precursor_on_a_full_layer": {"TiN(100)": {"not_searched": ["The clean face's reaction Mo(CO)₆ → MoC₆O₆*, with new covalent bonds wasn't searched here."], "whole_molecule": {"held_by": "no bond or hydrogen bond, going by distances", "shortest_distances_Å": {"its O to an inhibitor's H": 2.53}, "height_of_its_Mo_above_the_undisturbed_layer's_highest_heavy_atom_Å": 3.9, "bader_charge_of_the_bound_molecule_e": -0.02, "binding_energy_eV": {"r²SCAN+rVV10": -0.31, "rev-vdW-DF2": -0.24, "optB88-vdW": -0.42, "spread": "0.18 eV (58%)"}, "vibrations": "estimated", "desorption": {"log10_rate_constant_per_second": {"r²SCAN+rVV10": ["at once", "at once", "at once"], "rev-vdW-DF2": ["at once", "at once", "at once"], "optB88-vdW": [12.8, "at once", "at once"]}}}}, "Al₂O₃": {"note": "These take the layer as given, though r²SCAN+rVV10 doesn't show it to stay at 250 or 350 °C.", "cell": "1.11 nm², with 207 atoms in the slab and its layer, 1×1 k-points and a cutoff of 540 eV", "whole_molecule": {"held_by": "no bond or hydrogen bond, going by distances", "shortest_distances_Å": {"its O to an inhibitor's H": 2.62}, "height_of_its_Mo_above_the_undisturbed_layer's_highest_heavy_atom_Å": 0.9, "bader_charge_of_the_bound_molecule_e": -0.02, "binding_energy_eV": {"r²SCAN+rVV10": -0.47, "rev-vdW-DF2": -0.4, "optB88-vdW": -0.64, "HSE06-D3(BJ)": -0.49, "ωB97M-V": -0.52, "spread": "0.24 eV (51%)"}, "vibrations": "estimated", "desorption": {"log10_prefactor_per_second_at_250_C": 16.4, "log10_rate_constant_per_second": {"r²SCAN+rVV10": [12.1, 13.0, "at once"], "rev-vdW-DF2": ["at once", "at once", "at once"], "optB88-vdW": [10.1, 12.1], "HSE06-D3(BJ)": [11.9, 12.8, "at once"], "ωB97M-V": [11.6, 12.5, "at once"]}}}, "notes_on_the_results": {"doubts": ["The search met a form of the layer that lies 0.35 eV below the one that it was given, and its energies count from that."]}}}, "precursor_on_a_layer_with_one_molecule_missing": {"TiN(100)": {"not_searched": ["The clean face's reaction Mo(CO)₆ → MoC₆O₆*, with new covalent bonds wasn't searched here."], "whole_molecule": {"held_by": "no bond or hydrogen bond, going by distances", "shortest_distances_Å": {"its C to an inhibitor's H": 2.66}, "height_of_its_Mo_above_the_undisturbed_layer's_highest_heavy_atom_Å": 2.1, "bader_charge_of_the_bound_molecule_e": -0.02, "binding_energy_eV": {"r²SCAN+rVV10": -0.58, "rev-vdW-DF2": -0.46, "optB88-vdW": -0.73, "spread": "0.27 eV (47%)"}, "vibrations": "estimated", "desorption": {"log10_prefactor_per_second_at_250_C": 16.4, "log10_rate_constant_per_second": {"r²SCAN+rVV10": [10.8, 11.9, 12.6], "rev-vdW-DF2": [12.3, "at once", "at once"], "optB88-vdW": [9.0, 10.5, 11.4], "spread": [3.3, null, null]}}}}, "Al₂O₃": {"note": "These take the layer as given, though r²SCAN+rVV10 doesn't show it to stay at 250 or 350 °C.", "cell": "1.11 nm², with 191 atoms in the slab and its layer, 1×1 k-points and a cutoff of 540 eV", "whole_molecule": {"held_by": "no bond or hydrogen bond, going by distances", "shortest_distances_Å": {"its O to an inhibitor's H": 2.39}, "height_of_its_Mo_above_the_undisturbed_layer's_highest_heavy_atom_Å": 0.1, "bader_charge_of_the_bound_molecule_e": -0.03, "binding_energy_eV": {"r²SCAN+rVV10": -0.62, "rev-vdW-DF2": -0.49, "optB88-vdW": -0.83, "HSE06-D3(BJ)": -0.62, "ωB97M-V": -0.71, "spread": "0.34 eV (55%)"}, "vibrations": "estimated", "desorption": {"log10_prefactor_per_second_at_250_C": 16.4, "log10_rate_constant_per_second": {"r²SCAN+rVV10": [10.4, 11.6, 12.3], "rev-vdW-DF2": [11.9, 12.8, "at once"], "optB88-vdW": [7.8, 9.5, 10.6], "HSE06-D3(BJ)": [10.4, 11.5, 12.3], "ωB97M-V": [10.7, 11.6]}}}, "fastest_reaction_by_r²SCAN+rVV10_at_250_C": {"equation": "[C₄H₁₀O₃P]* + Mo(CO)₆ → [C₄H₁₀O₃P]Mo(CO)₅* + CO, where the inhibitor's group is in square brackets", "doubts": ["Some of these results are doubtful; see the notes after them."], "sort": "an attack at a lone pair of the inhibitor's O", "reaction_energy_with_the_by_product_in_the_gas_eV": {"r²SCAN+rVV10": 1.2, "rev-vdW-DF2": 1.39, "optB88-vdW": 1.11, "HSE06-D3(BJ)": 1.21, "ωB97M-V": 1.01, "spread": "0.38 eV (32%)"}, "vibrations": "estimated", "notes_on_the_results": {"doubts": ["Its energy rises all the way to its products, with no transition state.", "The search met a form of the layer that lies 0.43 eV below the one that it was given, and its energies count from that.", "Other bonds changed too, or an inhibitor was pushed up, and the energies include that."]}}, "notes_on_the_results": {"doubts": ["The search met a form of the layer that lies 0.48 eV below the one that it was given, and its energies count from that."]}}}, "comparison": {"about": "These are calculated steps on ideal slabs, and no forecast of whether or where a film grows, even where the methods agree. A rule that we built on such steps called 22 of 50 published cases of selective deposition rightly (44%), where always saying “no selectivity” gets 25. What follows comes from the same states as the rates above. The precursor's uptake is how often an empty site gains it for at least a second. Where the bound molecule stays that long, every collision is assumed to count, less any that a calculated saddle before that state turns back. Otherwise it's the collisions times the chance of its likeliest reaction that leaves its central atom there. It has a range where a product can fall back or carry that atom off, or where the whole molecule, if it ignored its neighbours, would fill most sites but leaves within a second, as the further step that uses that state up takes a second or no time. Where r²SCAN+rVV10 has a by-product leave within that second, its calculated exit is the further step, and gives no range. By our own criterion the inhibitor stays where a lone molecule takes the layer's form within 100 s at 100 Pa, and then can't return to the gas within a second. A form that loses an H to a metal, or an acidic one to a bare metallic nitride's N or a metal's adsorbed O (whose hop to the metal is assumed), stays instead unless it's over 0.2 eV uphill in free energy, with that H adsorbed or gone as H₂ at 0.1 Pa, and always where we lack the H's energy. The layer is then taken to be complete, unless heat removes one of its molecules, or takes one over the top of a scission on a metal (other than a β hydrogen's), within a second, which may only thin it, and the precursor then has no rate. Nor has it where a form that wouldn't last crosses such a top, or loses one of two fragments other than H, sooner than it returns to the gas. Otherwise, where no form stays the surface is taken to be clean, though a few molecules may still break there, and where only another form does, whose layer wasn't calculated, the precursor has no rate. A layer is full by our own cut-off on what a further molecule gains, and a missing molecule's site is as it was before the inhibitor came. Further bonds, cross-links and reactions of a molecule's leftover ligands are left out, and only a few sorts of loss were searched. A form that has given off a by-product is assumed not to return, though on a hydroxylated oxide it might, by taking a neighbouring OH's proton.", "the_inhibitor's_fate": {"TiN(100)": {"note": "These leave out a possible way of decomposing, which wasn't searched.", "r²SCAN+rVV10": ["stays", "stays", "stays"], "rev-vdW-DF2": ["stays", "stays", "stays"], "optB88-vdW": ["stays", "stays", "stays"]}, "Al₂O₃": {"r²SCAN+rVV10": ["stays", "thins or decomposes", "thins or decomposes"], "rev-vdW-DF2": ["thins or decomposes", "thins or decomposes", "thins or decomposes"], "optB88-vdW": ["stays", "thins or decomposes", "thins or decomposes"], "HSE06-D3(BJ)": ["stays", "thins or decomposes", "thins or decomposes"], "ωB97M-V": ["stays", "thins or decomposes", "thins or decomposes"]}}, "at_250_C": {"the inhibitor": "By r²SCAN+rVV10, on TiN(100) the inhibitor stays, and on Al₂O₃ it thins or decomposes. On TiN(100) the layer may decompose far sooner than calculated, by a scission that wasn't searched. On Al₂O₃ heat removes a better-held molecule of the layer in very roughly 10^-3 s (BuPO₃H₂* → BuPO₃H₂, +1.9 eV), which may only thin it, as it's crowded. What that leaves can differ from the calculated gap."}}, "run_times": {"about": "Measured hours of all the calculations that this pair draws on, most of which other records share. A card is a GPU.", "programs": ["dft", "dft", "PET-MAD-S 1.6.0", "dft-python", "simple-dftd3 1.7"], "r²SCAN+rVV10": {"core_hours": 2983.09}, "rev-vdW-DF2": {"core_hours": 255.07}, "optB88-vdW": {"core_hours": 247.82}, "HSE06-D3(BJ)": {"core_hours": 11.18, "card_hours": 0.2}, "ωB97M-V": {"core_hours": 66.14, "card_hours": 0.35}, "searches, and other runs": {"core_hours": 1624.67, "card_hours": 0.24}}}